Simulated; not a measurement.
{"formula": "Sc2Se3", "space_group": "C2/m", "property": "point defect", "of": {"defect": "Br on Se's site", "site": ["Se", "4i", 0.2565, 0, 0.7514]}, "method": {"name": "HSE06 supercell at one k-point, with the atoms held where r²SCAN left them after a search in PBEsol, and corrected for its size", "program": "VASP 6.6.1, with our DFT code for the band gap and the permittivities, and pydefect 0.10.1 for the correction"}, "notes": ["Charges from +1 to −1 were calculated, in a supercell of 50 atoms whose images lie 10.9 Å apart. There, at one mean-value k-point, away from Γ, VASP relaxed eleven defect structures with PBEsol, and then, with r²SCAN, the best at each charge that the defect held. A relaxation stops, often at its first step in the second functional, once it is predicted to gain under 4 meV more in the first or 8 meV in the second, and that gain is counted. One that runs out of steps may have up to 50 meV left. The size correction (after Kumagai and Oba) uses a static permittivity of 22 to 24 by axis. Of two sites it is on the one that is lowest at a charge of +1, by 0.04 eV in PBEsol. Its other charges were started only there, and on another site its levels may differ.", "Only the nearest neighbours are listed, so longer bonds may be left out.", "A shallow level's depth isn't the hybrid's own, since the model takes its mass and permittivity from the study in r²SCAN."], "caution": "Some of these results are doubtful; see the notes after them.", "values": {"host_band_gap_eV": 1.4, "stable_charges": [1, 0], "transition_levels": [{"charges": "+1/0", "above_valence_band_eV": 1.39, "below_conduction_band_eV": 0.01, "kind": "shallow donor"}]}, "structure": {"cell": {"a": 6.67, "b": 11.542, "c": 6.666, "beta": 109.55}, "sites": [["Sc", "2a", 0, 0, 0], ["Sc", "2d", 0, 0.5, 0.5], ["Sc", "4g", 0, 0.3339, 0], ["Se", "4i", 0.2565, 0, 0.7514], ["Se", "8j", 0.2487, 0.3362, 0.7553]], "relaxed_in": "r²SCAN", "starting_structure": "a calculated one from the Alexandria database"}, "ground_state": {"method": "r²SCAN", "program": "our DFT code", "energy_above_hull_meV_per_atom": 0, "magnetic_order": "none"}, "notes_on_the_results": {"notes": ["VASP then ran HSE06 on two of the defect's structures and on the perfect cell, with the atoms held. Those are the states that were stable in r²SCAN or might become so, and the hybrid hasn't tested any other charge. The valence-band top is the perfect cell's highest level, moved by r²SCAN's step from its k-point to the true top, and the gap of 1.4 eV is HSE06's by our DFT code.", "As the Fermi level rises through the gap, the defect's charge goes from +1 to 0. (+1/0) is shallow: no deeper state of its electron was found, and a hydrogen-like model with a calculated band mass of 0.44 free-electron masses binds it by roughly 0.012 eV. No negative state was found to be stable in the gap.", "Counting from the valence-band top, the study from r²SCAN's energies, in the same gap, has (+1/0) shallow, about 0.012 eV from the conduction-band bottom by a hydrogen-like model.", "At a charge of +1, it has 4 Sc at 2.81 to 2.91 Å, where Se had 4 Sc at 2.69 to 2.75 Å.", "In HSE06 some of the charge is in a band at a charge of 0, so that state is left out.", "At a charge of −1 the extra electrons spread widely from each of the search's usual starting structures that settled in PBEsol, whose conduction band lies too low. So four distorted starting structures were relaxed again at a k-point where that band lies 0.36 eV higher. None gave a settled structure with those electrons localised in the gap. A DX centre isn't ruled out.", "These further numbers aren't settled. A state at a charge of 0 isn't counted, since some of the charge is in a band. If it is counted, then by HSE06's own states, at +1 and 0, (+1/0) lies 0.18 eV inside the conduction band. The energy of so spread an electron depends on the cell. At its one k-point, the perfect crystal's lowest empty level lies 0.39 eV above the conduction-band bottom, and the electron gains up to 0.11 eV by exchange with itself.", "Another form of this crystal is 2 meV per atom lower, so this one may be unstable to a distortion that this supercell can't hold.", "The remaining notes are on the crystal's structure and ground state.", "At its size, the gap in r²SCAN is typically 20 to 40% too narrow, by our tests, and can be under half the real one."], "on_the_method": {"known_error": "Twenty donors' levels were 0.13 eV from measured ones on average, but the eight deeper than 0.1 eV were 0.3 off and the worst 1.2."}}, "run_times": {"this_property": ["Our DFT code, r²SCAN single point (10 atoms, 36 k-points): 6 s on 4 vCPUs (AMD EPYC).", "Our DFT code, HSE06 single point (10 atoms, 4×4×4 k-mesh): 45 s on 16 vCPUs (AMD EPYC).", "Our DFT code, r²SCAN single point with band energies (10 atoms, 84 k-points, bands at 4 k-points): 13 s on 4 vCPUs (AMD EPYC).", "Our DFT code, r²SCAN DFPT Γ-point phonons, permittivity and Born charges with their ground state (10 atoms, 4×4×4 k-mesh, 6×6×6 k-mesh for the density and further k-points of its own for the field's response): 92 s on 16 vCPUs (AMD EPYC).", "pydefect, finite-size charge corrections, 11 runs: 2 to 3 s each on 4 vCPUs (AMD EPYC), summing to 29 s.", "Its runs, timed or not, include those on the perfect crystal, and the semilocal search for the defect's structures."]}}